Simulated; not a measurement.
{"formula": "Al2O3", "space_group": "R-3c", "property": "the elastic constants, and the bulk, shear and Young's moduli", "method": {"name": "small strains, starting from the crystal as relaxed in r²SCAN", "program": "our DFT code", "run_in": "r²SCAN", "as_run": ["Our DFT code strained the relaxed crystal, in r²SCAN."], "in_general": "The cell is strained slightly along each independent direction, its atoms are relaxed, and the elastic constants are read from the stresses, in the ground state's own method and magnetic order. The moduli are Hill's means for a dense polycrystal at 0 K. They say how a perfect crystal gives at first, and nothing of when it yields or breaks. Our DFT code, VASP or ABINIT gives the forces and stresses, and our own scripts fit the constants to them. Outside our DFT code they also relax the atoms, and they correct VASP's stress for its cutoff."}, "notes": ["Our DFT code strained the relaxed crystal, in r²SCAN."], "structure": {"cell": {"a": 4.759, "c": 12.995}, "sites": [["Al", "12c", 0, 0, 0.1481], ["O", "18e", 0.3064, 0, 0.25]], "relaxed_in": "r²SCAN", "starting_structure": "a measured one from the Crystallography Open Database"}, "values": {"bulk_modulus_in_GPa": 256, "shear_modulus_in_GPa": 165, "Young's_modulus_in_GPa": 407}, "notes_on_the_results": {"notes": ["Elastic constants in GPa (atoms relaxed under strains of about 1%, x along a and y in the plane of a and b): C₁₁ = 500, C₁₂ = 163, C₁₃ = 120, C₃₃ = 505, C₄₄ = 150, C₁₄ = 21.7.", "A polycrystal, by Hill's mean: bulk modulus 256 GPa, shear modulus 165 GPa, Young's modulus 407 GPa, Poisson's ratio 0.24."]}, "run_times": {"this_calculation": ["Our DFT code, r²SCAN relaxation in a fixed cell for the elastic constants, 4 runs (10 atoms, 6×6×6 k-mesh): from 5 s to 56 s (both of those: 5 steps) on 16 vCPUs (Intel Xeon), summing to 94 s."]}}